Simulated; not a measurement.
{"formula": "C10H12Br6N4O", "space_group": "Fdd2", "property": "band gap", "method": {"name": "HSE06, without phonons or spin–orbit coupling, but for the values that name the coupling", "program": "dft", "known_error": "In our tests on crystals of molecules or rare-gas atoms, HSE06's gap was 2 to 4.6 eV narrower than our G₀W₀'s and 3.8 narrower than one measured band gap, though 0.3 above one edge of absorption."}, "notes": ["Coordinates of k are in the reciprocal axes of the conventional cell."], "structure": {"cell": {"a": 12.014, "b": 48.548, "c": 6.177}, "sites": [["C", "16b", 0.0573, 0.077, 0], ["C", "16b", 0.0581, 0.1054, 0.9804], ["C", "16b", 0.0903, 0.3247, 0.9197], ["C", "16b", 0.1099, 0.0612, 0.8431], ["C", "16b", 0.1122, 0.1164, 0.8007], ["H", "16b", 0.0171, 0.0672, 0.1375], ["H", "16b", 0.0525, 0.4912, 0.7487], ["H", "16b", 0.0188, 0.1185, 0.1002], ["H", "16b", 0.048, 0.2768, 0.1627], ["H", "16b", 0.0673, 0.023, 0.9801], ["H", "16b", 0.1062, 0.0212, 0.7211], ["O", "8a", 0, 0, 0.1471], ["N", "16b", 0.0897, 0.3516, 0.8974], ["N", "16b", 0.1203, 0.0317, 0.8643], ["Br", "16b", 0.0154, 0.3039, 0.7038], ["Br", "16b", 0.1223, 0.2249, 0.8002], ["Br", "16b", 0.122, 0.1552, 0.7699]], "relaxed_in": "r²SCAN+rVV10", "starting_structure": "a measured one from the Crystallography Open Database"}, "values": {"band_gap_eV": 4.52, "gap_type": "direct", "valence_top_at": "zone-boundary point k = (0.5, 0.5, 0.5)", "conduction_bottom_at": "zone-boundary point k = (0.5, 0.5, 0.5)", "least_direct_gap_eV": 4.52, "band_gap_with_spin_orbit_eV": 4.46}, "ground_state": {"method": "r²SCAN+rVV10", "program": "dft", "energy_above_hull_meV_per_atom": 218, "band_gap_eV": 3.69, "magnetic_order": "none"}, "notes_on_the_results": {"notes": ["The valence bands are as high at a point near k = (0.3, 0, 0.45), to within 0.01 eV.", "The gap with spin–orbit coupling is HSE06's, less the 0.06 eV that the coupling takes from the gap in r²SCAN on this structure."]}, "run_times": {"this_property": ["HSE06 single point with band energies (66 atoms, 9 k-points, bands at 5 k-points): 86 s on 32 vCPUs (Intel Xeon).", "r²SCAN single point, 2 runs (66 atoms): 20 s (15 k-points) and 43 s (72 k-points) on 16 vCPUs (Intel Xeon).", "r²SCAN single point with band energies, 2 runs (66 atoms, 15 k-points): 29 s (bands at 32 k-points) and 42 s (bands at 19 k-points) on 16 vCPUs.", "r²SCAN+SOC single point with band energies (66 atoms, 15 k-points, with a search for the band edges over many further k-points): 5.5 min on 16 vCPUs (Intel Xeon).", "Together these used 2.8 vCPU-hours.", "Of these, the runs added for a study of the band edges with spin–orbit coupling (methods run: r²SCAN, r²SCAN+SOC) used 2.1 vCPU-hours.", "A calculation may also rest on runs that weren't added for it."]}}